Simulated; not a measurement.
{"formula": "YIn2Bi", "space_group": "P4/mmm", "property": "relaxed structure and formation energy", "method": {"name": "r²SCAN+rVV10", "program": "our DFT code"}, "notes": ["The values with spin–orbit coupling rest on a further run, with no atom moved. All the others leave it out. In our tests on six compounds, our DFT code and VASP differed by 0.01 eV per atom on average in the coupling's effect on the formation energy.", "The hull is built from a list of measured and predicted phases of these elements, in the same method. Most of those were relaxed by a learned potential and then loosely by DFT, which in a few left the potential's cell as it was.", "In our tests the cohesive energies of 22 transition metals missed by 0.4 eV per atom on average, and a compound carries its elements' errors in proportion.", "Without spin–orbit coupling, which lowers free atoms of Tl, Pb, Bi and Po, the cohesive energy is too high.", "The states at the Fermi level are averaged over about 0.1 eV.", "The formation energy is relative to hcp Y (ferromagnetic in r²SCAN+rVV10, unlike the real metal; the moments lower that metal by about 40 meV per Y atom), fcc In and rhombohedral Bi.", "Our list of phases has no other structure of this formula, so none was compared."], "values": {"formation_energy_eV_per_atom": -0.476, "energy_above_hull_meV_per_atom": 95, "cohesive_energy_eV_per_atom": 3.52, "band_gap_eV": 0.0, "states_at_fermi_level_per_eV_per_atom": 0.43, "unenhanced_sommerfeld_coefficient_mJ_per_K2_per_mol_of_atoms": 1.0, "density_g_per_cm3": 8.34, "volume_Å3_per_atom": 26.25, "magnetic_order": "none", "formation_energy_with_spin_orbit_eV_per_atom": -0.465, "band_gap_with_spin_orbit_eV": 0.0, "states_at_fermi_level_with_spin_orbit_per_eV_per_atom": 0.44, "dimensions_of_bonding": 3, "is_polar": false, "nearest_neighbours_Å": {"In–In": 3.29, "Y–Bi": 3.29}, "neighbours": {"Y": "4 Bi at 3.29 Å and 8 In at 3.36 Å [cuboctahedron]", "In": "4 In at 3.29 Å, 4 Y at 3.36 Å and 4 Bi at 3.36 Å [cuboctahedron]", "Bi": "4 Y at 3.29 Å and 8 In at 3.36 Å [cuboctahedron]"}, "lowest_mixture_of_other_formulas": [{"formula": "YBi", "space_group": "Fm-3m", "share_of_atoms": 0.5, "formation_energy_eV_per_atom": -1.141, "structure_is_from": "the Materials Project"}, {"formula": "In", "share_of_atoms": 0.5}], "energy_above_that_mixture_meV_per_atom": 95}, "structure": {"cell": {"a": 4.653, "c": 4.849}, "sites": [["Y", "1a", 0, 0, 0], ["In", "2e", 0, 0.5, 0.5], ["Bi", "1c", 0.5, 0.5, 0]], "relaxed_in": "r²SCAN+rVV10", "before_relaxation": {"source": "a calculated one from the Alexandria database", "space_group": "P4/mmm", "cell": {"a": 4.807, "c": 4.722}, "sites": [["Y", "1a", 0, 0, 0], ["In", "2e", 0, 0.5, 0.5], ["Bi", "1c", 0.5, 0.5, 0]]}}, "notes_on_the_results": {"notes": ["DFT reaches this structure both by itself and after a learned potential has taken the relaxation's first steps. No distortion of lower symmetry was looked for, except any that an order of spins or orbitals brings, so the crystal may be unstable against one.", "No lower state came from starting with parallel or opposed spins."], "on_the_method": {"known_error": "On compounds with a large volume per atom in our tests, it missed measured formation enthalpies by 0.06 eV per atom and volumes by 1.7% on average. Its competing phases and elements may have used any of our builds. Put on one zero, their energies agreed within 0.13 meV per atom in nine of ten, but about one magnetic run in fifty ended in another state."}}, "run_times": {"relaxation_and_ground_state": ["The learned potential PET-MAD, first guess at the structure, which DFT may not use (4 atoms): 13 s on 4 vCPUs (AMD EPYC).", "Our DFT code, r²SCAN+rVV10 single point, 13 runs: from 4 s (4 atoms, 400 k-points, light settings) to 14 s (8 atoms, 192 k-points, spin-polarised, light settings) on 4 vCPUs (AMD EPYC), summing to 1.8 min.", "Our DFT code, r²SCAN+rVV10 relaxation, 3 runs (4 atoms): from 9 s (150 k-points, 6 steps) to 13 s (128 k-points, 8 steps) on 4 vCPUs (AMD EPYC), summing to 32 s.", "Our DFT code, r²SCAN+rVV10 relaxation (4 atoms, 2,016 k-points, 6 steps): 12 s on 16 vCPUs (AMD EPYC).", "Our DFT code, r²SCAN+rVV10 single point with band energies (4 atoms, 400 k-points, bands at 207 k-points): 10 s on 4 vCPUs (AMD EPYC).", "Our DFT code, r²SCAN+rVV10 single point with density of states (4 atoms, 1,372 k-points): 13 s on 4 vCPUs (AMD EPYC).", "Our DFT code, r²SCAN+rVV10+SOC single point with density of states (4 atoms, 1,372 k-points): 18 s on 16 vCPUs (AMD EPYC).", "Together these used 20 vCPU-minutes."]}}